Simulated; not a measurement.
{"series": "Ions by the loss of Cl from M(SiMe3)Cl2, in the gas", "what_changes": "the central atom, M", "about": "These values are gathered from the members' own records, and the series may have further members that aren't given here. A pair of members is compared in the methods that have both. The methods disagree on it if two put it in opposite orders, each by more than any stated margin, and it's otherwise too close to tell if one is within that margin. Signs are counted likewise. A percentage is null where the mean size is within the margin. Agreement between methods doesn't show that they're right.", "quantities": [{"quantity": "the threshold at 0 K of dissociative attachment, with the electron on what is lost, in eV", "methods_and_checks": ["A threshold is the least energy that an electron has to bring for the parts at rest, with no barrier or resonance calculated, and a negative one means that the step gives out energy. Single points in PySCF, in a triple-zeta basis with diffuse functions (quadruple zeta for CCSD(T)), on ωB97X-D3(BJ) structures, with a shared spin–orbit shift and, unless the value is vertical, zero-point energy. A member may never have been made. Each ion has the lowest form that any start reached. Other isomers weren't searched for, and may lie lower. Thresholds of attachment aren't checked against measurements."], "members": [{"member": "e⁻ + Sc(SiMe3)Cl2 → Sc(SiMe3)Cl + Cl⁻", "ωB97M-V": 1.59, "PBE0-D3(BJ)": 1.67, "r²SCAN-D4": 1.71, "B2GP-PLYP-D3(BJ)": 1.81, "CCSD(T)": 1.84}, {"member": "e⁻ + La(SiMe3)Cl2 → La(SiMe3)Cl + Cl⁻", "note": "La(SiMe3)Cl2 has 1 further La–C contact at a bonding distance (2.73 Å) and 2 further La–H contacts at a bonding distance (2.71 Å). La(SiMe3)Cl has 1 further La–C contact at a bonding distance (2.83 Å).", "ωB97M-V": 1.96, "PBE0-D3(BJ)": 1.87, "r²SCAN-D4": 1.81, "B2GP-PLYP-D3(BJ)": 1.95, "CCSD(T)": 1.87}, {"member": "e⁻ + B(SiMe3)Cl2 → B(SiMe3)Cl + Cl⁻", "ωB97M-V": 1.59, "PBE0-D3(BJ)": 1.53, "r²SCAN-D4": 1.42, "B2GP-PLYP-D3(BJ)": 1.54, "CCSD(T)": 1.55}, {"member": "e⁻ + Al(SiMe3)Cl2 → Al(SiMe3)Cl + Cl⁻", "ωB97M-V": 1.48, "PBE0-D3(BJ)": 1.37, "r²SCAN-D4": 1.37, "B2GP-PLYP-D3(BJ)": 1.45, "CCSD(T)": 1.51}, {"member": "e⁻ + Ga(SiMe3)Cl2 → Ga(SiMe3)Cl + Cl⁻", "ωB97M-V": 0.74, "PBE0-D3(BJ)": 0.75, "r²SCAN-D4": 0.73, "B2GP-PLYP-D3(BJ)": 0.8, "CCSD(T)": 0.83}, {"member": "e⁻ + In(SiMe3)Cl2 → In(SiMe3)Cl + Cl⁻", "ωB97M-V": 0.42, "PBE0-D3(BJ)": 0.38, "r²SCAN-D4": 0.34, "B2GP-PLYP-D3(BJ)": 0.39, "CCSD(T)": 0.43}, {"member": "e⁻ + Si(SiMe3)Cl2 → Si(SiMe3)Cl + Cl⁻", "ωB97M-V": 0.09, "PBE0-D3(BJ)": 0.4, "r²SCAN-D4": 0.49, "B2GP-PLYP-D3(BJ)": 0.25, "CCSD(T)": 0.13}, {"member": "e⁻ + P(SiMe3)Cl2 → P(SiMe3)Cl + Cl⁻", "ωB97M-V": -0.14, "PBE0-D3(BJ)": -0.15, "r²SCAN-D4": -0.23, "B2GP-PLYP-D3(BJ)": -0.2, "CCSD(T)": -0.19}, {"member": "e⁻ + As(SiMe3)Cl2 → As(SiMe3)Cl + Cl⁻", "ωB97M-V": -0.34, "PBE0-D3(BJ)": -0.27, "r²SCAN-D4": -0.33, "B2GP-PLYP-D3(BJ)": -0.3, "CCSD(T)": -0.32}, {"member": "e⁻ + Sb(SiMe3)Cl2 → Sb(SiMe3)Cl + Cl⁻", "ωB97M-V": -0.24, "PBE0-D3(BJ)": -0.16, "r²SCAN-D4": -0.21, "B2GP-PLYP-D3(BJ)": -0.19, "CCSD(T)": -0.2}], "agreement": {"margin": 0.05, "all methods": {"on_each_member's_sign": {"agree": 10, "disagree": 0}, "on_each_pair's_order": {"agree": 40, "disagree": 1, "too_close_to_tell": 4}}, "PBE0-D3(BJ) against ωB97M-V": {"on_each_member's_sign": {"agree": 10, "disagree": 0}, "on_each_pair's_order": {"agree": 42, "disagree": 0, "too_close_to_tell": 3}, "mean_difference": 0.024, "mean_absolute_difference_as_percent_of_the_mean_size": 10.0, "mean_absolute_difference_in_changes_between_members_as_percent_of_their_mean_size": 12.9}, "r²SCAN-D4 against ωB97M-V": {"on_each_member's_sign": {"agree": 10, "disagree": 0}, "on_each_pair's_order": {"agree": 41, "disagree": 1, "too_close_to_tell": 3}, "mean_difference": -0.005, "mean_absolute_difference_as_percent_of_the_mean_size": 13.6, "mean_absolute_difference_in_changes_between_members_as_percent_of_their_mean_size": 17.3}, "B2GP-PLYP-D3(BJ) against ωB97M-V": {"on_each_member's_sign": {"agree": 10, "disagree": 0}, "on_each_pair's_order": {"agree": 43, "disagree": 0, "too_close_to_tell": 2}, "mean_difference": 0.035, "mean_absolute_difference_as_percent_of_the_mean_size": 8.3, "mean_absolute_difference_in_changes_between_members_as_percent_of_their_mean_size": 10.1}, "CCSD(T) against ωB97M-V": {"on_each_member's_sign": {"agree": 10, "disagree": 0}, "on_each_pair's_order": {"agree": 41, "disagree": 0, "too_close_to_tell": 4}, "mean_difference": 0.03, "mean_absolute_difference_as_percent_of_the_mean_size": 7.7, "mean_absolute_difference_in_changes_between_members_as_percent_of_their_mean_size": 9.7}}}, {"quantity": "the threshold at 0 K of dissociative ionisation, in eV", "methods_and_checks": ["A threshold is the least energy that an electron has to bring for the parts at rest, with no barrier or resonance calculated, and a negative one means that the step gives out energy. Single points in PySCF, in a triple-zeta basis with diffuse functions (quadruple zeta for CCSD(T)), on ωB97X-D3(BJ) structures, with a shared spin–orbit shift and, unless the value is vertical, zero-point energy. A member may never have been made. Each ion has the lowest form that any start reached. Other isomers weren't searched for, and may lie lower. The check that follows covers only the members that are marked as within it. On 16 measured thresholds of dissociative ionisation (of halomethanes, three hydrides and three carbonyls), ωB97M-V is off by a mean of 0.25 eV (2.1%), which passes the limit of 3% that was set beforehand, as do its trends."], "members": [{"member": "e⁻ + Sc(SiMe3)Cl2 → Sc(SiMe3)Cl⁺ (rearranged) + Cl + 2 e⁻", "note": "Sc(SiMe3)Cl⁺ has 1 new Sc–C contact at a bonding distance (2.26 Å). So this value isn't comparable with an intact ion's.", "ωB97M-V": 11.08, "PBE0-D3(BJ)": 11.01, "r²SCAN-D4": 10.98, "B2GP-PLYP-D3(BJ)": 11.12, "CCSD(T)": 11.16}, {"member": "e⁻ + La(SiMe3)Cl2 → La(SiMe3)Cl⁺ + Cl + 2 e⁻", "note": "La(SiMe3)Cl2 has 1 further La–C contact at a bonding distance (2.73 Å) and 2 further La–H contacts at a bonding distance (2.71 Å).", "ωB97M-V": 10.65, "PBE0-D3(BJ)": 10.53, "r²SCAN-D4": 10.56, "B2GP-PLYP-D3(BJ)": 10.63, "CCSD(T)": 10.61}, {"member": "e⁻ + B(SiMe3)Cl2 → B(SiMe3)Cl⁺ + Cl + 2 e⁻", "ωB97M-V": 11.33, "PBE0-D3(BJ)": 11.42, "r²SCAN-D4": 11.41, "B2GP-PLYP-D3(BJ)": 11.3, "CCSD(T)": 11.36}, {"member": "e⁻ + Al(SiMe3)Cl2 → Al(SiMe3)Cl⁺ (rearranged) + Cl + 2 e⁻", "note": "Al(SiMe3)Cl⁺ has 1 stretched or broken Al–Si bond (3.61 Å) and 1 new Si–Cl contact at a bonding distance (2.21 Å). So this value isn't comparable with an intact ion's.", "ωB97M-V": 10.7, "PBE0-D3(BJ)": 10.98, "r²SCAN-D4": 11.22, "B2GP-PLYP-D3(BJ)": 10.88, "CCSD(T)": 11.04}, {"member": "e⁻ + Ga(SiMe3)Cl2 → Ga(SiMe3)Cl⁺ (rearranged) + Cl + 2 e⁻", "note": "Ga(SiMe3)Cl⁺ has 1 stretched or broken Ga–Si bond (3.60 Å) and 1 new Si–Cl contact at a bonding distance (2.19 Å). So this value isn't comparable with an intact ion's.", "ωB97M-V": 9.59, "PBE0-D3(BJ)": 9.75, "r²SCAN-D4": 9.96, "B2GP-PLYP-D3(BJ)": 9.69, "CCSD(T)": 9.75}, {"member": "e⁻ + In(SiMe3)Cl2 → In(SiMe3)Cl⁺ (rearranged) + Cl + 2 e⁻", "note": "In(SiMe3)Cl⁺ has 1 stretched or broken In–Si bond (3.79 Å) and 1 new Si–Cl contact at a bonding distance (2.17 Å). So this value isn't comparable with an intact ion's.", "ωB97M-V": 8.91, "PBE0-D3(BJ)": 8.93, "r²SCAN-D4": 9.08, "B2GP-PLYP-D3(BJ)": 8.77, "CCSD(T)": 8.86}, {"member": "e⁻ + Si(SiMe3)Cl2 → Si(SiMe3)Cl⁺ + Cl + 2 e⁻", "ωB97M-V": 11.0, "PBE0-D3(BJ)": 11.12, "r²SCAN-D4": 11.18, "B2GP-PLYP-D3(BJ)": 11.03, "CCSD(T)": 11.11}, {"member": "e⁻ + As(SiMe3)Cl2 → As(SiMe3)Cl⁺ (rearranged) + Cl + 2 e⁻", "note": "As(SiMe3)Cl⁺ has 1 stretched or broken As–Si bond (3.61 Å) and 1 new Si–Cl contact at a bonding distance (2.30 Å). So this value isn't comparable with an intact ion's.", "ωB97M-V": 10.97, "PBE0-D3(BJ)": 11.07, "r²SCAN-D4": 11.08, "B2GP-PLYP-D3(BJ)": 10.96, "CCSD(T)": 11.01}, {"member": "e⁻ + Sb(SiMe3)Cl2 → Sb(SiMe3)Cl⁺ (rearranged) + Cl + 2 e⁻", "note": "Sb(SiMe3)Cl⁺ has 1 stretched or broken Sb–Si bond (3.78 Å) and 1 new Si–Cl contact at a bonding distance (2.26 Å). So this value isn't comparable with an intact ion's.", "ωB97M-V": 10.58, "PBE0-D3(BJ)": 10.68, "r²SCAN-D4": 10.67, "B2GP-PLYP-D3(BJ)": 10.58, "CCSD(T)": 10.6}], "agreement": {"margin": 0.05, "all methods": {"on_each_member's_sign": {"agree": 9, "disagree": 0}, "on_each_pair's_order": {"agree": 28, "disagree": 5, "too_close_to_tell": 3}}, "PBE0-D3(BJ) against ωB97M-V": {"on_each_member's_sign": {"agree": 9, "disagree": 0}, "on_each_pair's_order": {"agree": 30, "disagree": 3, "too_close_to_tell": 3}, "mean_difference": 0.0756, "mean_absolute_difference_as_percent_of_the_mean_size": 1.1, "mean_absolute_difference_in_changes_between_members_as_percent_of_their_mean_size": 16.3}, "r²SCAN-D4 against ωB97M-V": {"on_each_member's_sign": {"agree": 9, "disagree": 0}, "on_each_pair's_order": {"agree": 28, "disagree": 5, "too_close_to_tell": 3}, "mean_difference": 0.148, "mean_absolute_difference_as_percent_of_the_mean_size": 1.8, "mean_absolute_difference_in_changes_between_members_as_percent_of_their_mean_size": 27.0}, "B2GP-PLYP-D3(BJ) against ωB97M-V": {"on_each_member's_sign": {"agree": 9, "disagree": 0}, "on_each_pair's_order": {"agree": 33, "disagree": 0, "too_close_to_tell": 3}, "mean_difference": 0.0167, "mean_absolute_difference_as_percent_of_the_mean_size": 0.6, "mean_absolute_difference_in_changes_between_members_as_percent_of_their_mean_size": 12.0}, "CCSD(T) against ωB97M-V": {"on_each_member's_sign": {"agree": 9, "disagree": 0}, "on_each_pair's_order": {"agree": 31, "disagree": 0, "too_close_to_tell": 5}, "mean_difference": 0.0767, "mean_absolute_difference_as_percent_of_the_mean_size": 0.9, "mean_absolute_difference_in_changes_between_members_as_percent_of_their_mean_size": 15.6}}}, {"quantity": "the threshold at 0 K of dissociative attachment, with the electron on what remains, in eV", "methods_and_checks": ["A threshold is the least energy that an electron has to bring for the parts at rest, with no barrier or resonance calculated, and a negative one means that the step gives out energy. Single points in PySCF, in a triple-zeta basis with diffuse functions (quadruple zeta for CCSD(T)), on ωB97X-D3(BJ) structures, with a shared spin–orbit shift and, unless the value is vertical, zero-point energy. A member may never have been made. Each ion has the lowest form that any start reached. Other isomers weren't searched for, and may lie lower. Thresholds of attachment aren't checked against measurements."], "members": [{"member": "e⁻ + Sc(SiMe3)Cl2 → Sc(SiMe3)Cl⁻ + Cl", "note": "The triplet of Sc(SiMe3)Cl⁻ lies too close to its singlet to be sure of its spin. In ωB97M-V, Sc(SiMe3)Cl⁻ is a mixture of spins (⟨S²⟩ is 0.42, against 0.00 for a pure singlet), and no energy is corrected for that.", "ωB97M-V": 4.07, "PBE0-D3(BJ)": 4.05, "r²SCAN-D4": 4.1, "B2GP-PLYP-D3(BJ)": 4.24, "CCSD(T)": 4.08}, {"member": "e⁻ + La(SiMe3)Cl2 → La(SiMe3)Cl⁻ (rearranged) + Cl", "note": "La(SiMe3)Cl2 has 1 further La–C contact at a bonding distance (2.73 Å) and 2 further La–H contacts at a bonding distance (2.71 Å). La(SiMe3)Cl⁻ has 1 stretched or broken La–C bond (4.09 Å). So this value isn't comparable with an intact ion's. In the reference determinant of CCSD(T), La(SiMe3)Cl⁻ is a mixture of spins (⟨S²⟩ is 0.57, against 0.00 for a pure singlet), which makes CCSD(T) less sure.", "ωB97M-V": 4.46, "PBE0-D3(BJ)": 4.28, "r²SCAN-D4": 4.33, "B2GP-PLYP-D3(BJ)": 4.31, "CCSD(T)": 4.17}, {"member": "e⁻ + B(SiMe3)Cl2 → B(SiMe3)Cl⁻ + Cl", "note": "The methods disagree on the spin of B(SiMe3)Cl⁻: the singlet is lower in ωB97M-V, by up to 0.03 eV. The relaxed B(SiMe3)Cl⁻ is taken as the triplet in every method.", "ωB97M-V": 4.53, "PBE0-D3(BJ)": 4.3, "r²SCAN-D4": 4.16, "B2GP-PLYP-D3(BJ)": 4.44, "CCSD(T)": 4.36}, {"member": "e⁻ + Al(SiMe3)Cl2 → Al(SiMe3)Cl⁻ + Cl", "ωB97M-V": 3.47, "PBE0-D3(BJ)": 3.48, "r²SCAN-D4": 3.61, "B2GP-PLYP-D3(BJ)": 3.5, "CCSD(T)": 3.41}, {"member": "e⁻ + Ga(SiMe3)Cl2 → Ga(SiMe3)Cl⁻ + Cl", "ωB97M-V": 2.57, "PBE0-D3(BJ)": 2.64, "r²SCAN-D4": 2.72, "B2GP-PLYP-D3(BJ)": 2.63, "CCSD(T)": 2.53}, {"member": "e⁻ + In(SiMe3)Cl2 → In(SiMe3)Cl⁻ + Cl", "ωB97M-V": 2.07, "PBE0-D3(BJ)": 2.08, "r²SCAN-D4": 2.13, "B2GP-PLYP-D3(BJ)": 2.01, "CCSD(T)": 1.95}, {"member": "e⁻ + Si(SiMe3)Cl2 → Si(SiMe3)Cl⁻ + Cl", "ωB97M-V": 2.29, "PBE0-D3(BJ)": 2.35, "r²SCAN-D4": 2.38, "B2GP-PLYP-D3(BJ)": 2.31, "CCSD(T)": 2.16}, {"member": "e⁻ + As(SiMe3)Cl2 → As(SiMe3)Cl⁻ + Cl", "ωB97M-V": 1.49, "PBE0-D3(BJ)": 1.59, "r²SCAN-D4": 1.57, "B2GP-PLYP-D3(BJ)": 1.49, "CCSD(T)": 1.36}, {"member": "e⁻ + Sb(SiMe3)Cl2 → Sb(SiMe3)Cl⁻ + Cl", "ωB97M-V": 1.57, "PBE0-D3(BJ)": 1.66, "r²SCAN-D4": 1.68, "B2GP-PLYP-D3(BJ)": 1.59, "CCSD(T)": 1.49}], "agreement": {"margin": 0.05, "all methods": {"on_each_member's_sign": {"agree": 9, "disagree": 0}, "on_each_pair's_order": {"agree": 35, "disagree": 1}}, "PBE0-D3(BJ) against ωB97M-V": {"on_each_member's_sign": {"agree": 9, "disagree": 0}, "on_each_pair's_order": {"agree": 35, "disagree": 0, "too_close_to_tell": 1}, "mean_difference": -0.01, "mean_absolute_difference_as_percent_of_the_mean_size": 2.9, "mean_absolute_difference_in_changes_between_members_as_percent_of_their_mean_size": 9.1}, "r²SCAN-D4 against ωB97M-V": {"on_each_member's_sign": {"agree": 9, "disagree": 0}, "on_each_pair's_order": {"agree": 35, "disagree": 1}, "mean_difference": 0.0178, "mean_absolute_difference_as_percent_of_the_mean_size": 4.4, "mean_absolute_difference_in_changes_between_members_as_percent_of_their_mean_size": 11.8}, "B2GP-PLYP-D3(BJ) against ωB97M-V": {"on_each_member's_sign": {"agree": 9, "disagree": 0}, "on_each_pair's_order": {"agree": 36, "disagree": 0}, "mean_difference": 0.0, "mean_absolute_difference_as_percent_of_the_mean_size": 2.3, "mean_absolute_difference_in_changes_between_members_as_percent_of_their_mean_size": 7.4}, "CCSD(T) against ωB97M-V": {"on_each_member's_sign": {"agree": 9, "disagree": 0}, "on_each_pair's_order": {"agree": 36, "disagree": 0}, "mean_difference": -0.112, "mean_absolute_difference_as_percent_of_the_mean_size": 3.9, "mean_absolute_difference_in_changes_between_members_as_percent_of_their_mean_size": 6.8}}}]}